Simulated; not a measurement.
{"formula": "Ti2Pt2SnSi", "space_group": "Pm", "property": "point defect", "of": {"defect": "Ti vacancy", "site": ["Ti", "1b", 0.627, 0.5, 0.8765]}, "method": {"name": "HSE06 supercell at one k-point, with the atoms held where r²SCAN left them after a search in PBEsol, and corrected for its size", "program": "VASP 6.6.1, with our DFT code for the band gap and the permittivities, and pydefect 0.10.1 for the correction"}, "notes": ["Each charge's spin was chosen at a k-point that splits degenerate levels, and in PBEsol unless another came close there, so a higher one may be the true one.", "The remaining notes are on the crystal's structure and ground state.", "In an intermetallic compound, boride, carbide or silicide of a transition metal, the gap in r²SCAN can be too wide as well as too narrow.", "With spin–orbit coupling a gap in r²SCAN is usually too narrow, so it needn't be nearer the real one than the gap without."], "caution": "Some of these results are doubtful; see the notes after them.", "structure": {"cell": {"a": 10.441, "b": 4.257, "c": 10.469, "beta": 109.44}, "sites": [["Ti", "1a", 0, 0, 0], ["Ti", "1a", 0.2426, 0, 0.7536], ["Ti", "1a", 0.4903, 0, 0.4848], ["Ti", "1a", 0.751, 0, 0.2467], ["Ti", "1b", 0.1201, 0.5, 0.3632], ["Ti", "1b", 0.3687, 0.5, 0.1199], ["Ti", "1b", 0.627, 0.5, 0.8765], ["Ti", "1b", 0.8658, 0.5, 0.6202], ["Pt", "1a", 0.239, 0, 0.9987], ["Pt", "1a", 0.4962, 0, 0.7466], ["Pt", "1a", 0.7326, 0, 0.4838], ["Pt", "1a", 0.9999, 0, 0.2391], ["Pt", "1b", 0.1178, 0.5, 0.6361], ["Pt", "1b", 0.3673, 0.5, 0.357], ["Pt", "1b", 0.635, 0.5, 0.1321], ["Pt", "1b", 0.882, 0.5, 0.8826], ["Sn", "1a", 0.4977, 0, -0.0001], ["Sn", "1a", 0.7478, 0, 0.7452], ["Sn", "1a", 0.9951, 0, 0.4955], ["Sn", "1b", 0.3669, 0.5, 0.6165], ["Si", "1a", 0.2455, 0, 0.243], ["Si", "1b", 0.1203, 0.5, 0.8757], ["Si", "1b", 0.619, 0.5, 0.3671], ["Si", "1b", 0.875, 0.5, 0.1223]], "relaxed_in": "r²SCAN", "starting_structure": "a calculated one from the Open Quantum Materials Database"}, "values": {"host_band_gap_eV": 1.43, "stable_charges": [2, 1, 0, -1, -2, -3, -4], "transition_levels": [{"charges": "+2/+1", "above_valence_band_eV": 0.29, "below_conduction_band_eV": 1.14}, {"charges": "+1/0", "above_valence_band_eV": 0.36, "below_conduction_band_eV": 1.07}, {"charges": "0/-1", "above_valence_band_eV": 0.45, "below_conduction_band_eV": 0.98}, {"charges": "-1/-2", "above_valence_band_eV": 0.48, "below_conduction_band_eV": 0.96}, {"charges": "-2/-3", "above_valence_band_eV": 0.62, "below_conduction_band_eV": 0.82}, {"charges": "-3/-4", "above_valence_band_eV": 0.7, "below_conduction_band_eV": 0.74}]}, "ground_state": {"method": "r²SCAN", "program": "our DFT code", "energy_above_hull_meV_per_atom": 27, "magnetic_order": "none"}, "notes_on_the_results": {"notes": ["Charges from +2 to −4 were calculated, in a supercell of 72 atoms whose images lie 10.4 Å apart. There, at one mean-value k-point, away from Γ, VASP relaxed 21 defect structures with PBEsol, and then, with r²SCAN, the best at each charge that the defect held. A relaxation stops, often at its first step in the second functional, once it is predicted to gain under 4 meV more in the first or 8 meV in the second, and that gain is counted. One that runs out of steps may have up to 50 meV left. The size correction (after Kumagai and Oba) uses a static permittivity of 23. Of three sites it is on the one that is lowest at a charge of 0, by 0.45 and 0.58 eV in PBEsol. Its other charges were started only there, and on another site its levels may differ. Of the eight sites that Ti has, only three were calculated.", "VASP then ran HSE06 on seven of the defect's structures and on the perfect cell, with the atoms held. Those are the states that were stable in r²SCAN or might become so, and the hybrid hasn't tested any other charge. The valence-band top is the perfect cell's highest level, moved by r²SCAN's step from its k-point to the true top, and the gap of 1.4 eV is HSE06's by our DFT code. These values leave out spin–orbit coupling, which narrows the ground state's gap by 0.12 eV.", "As the Fermi level rises through the gap, the defect's charge goes from +2 to +1, then 0, then −1, then −2, then −3, then −4. (+2/+1) lies 0.29 eV above the valence-band top and 1.14 eV below the conduction-band bottom. (+1/0) lies 0.36 eV above the valence-band top and 1.07 eV below the conduction-band bottom. (0/−1) lies 0.45 eV above the valence-band top and 0.98 eV below the conduction-band bottom. (−1/−2) lies 0.48 eV above the valence-band top and 0.96 eV below the conduction-band bottom. (−2/−3) lies 0.62 eV above the valence-band top and 0.82 eV below the conduction-band bottom. (−3/−4) lies 0.70 eV above the valence-band top and 0.74 eV below the conduction-band bottom.", "Counting from the valence-band top, the study from r²SCAN's energies, in the same gap, has (+2/+1) at 0.27 eV; (+1/0) at 0.37 eV; (0/−1) at 0.46 eV; (−1/−2) at 0.53 eV; (−2/−3) at 0.67 eV; (−3/−4) at 0.77 eV.", "At a charge of 0, with two unpaired electrons, its 4 nearest Pt (at first 2.65 Å away) move about 0.05 Å outwards, its nearest Si (at first 2.98 Å away) moves about 0.05 Å outwards, and its 5 nearest Sn (at first 3.03 to 3.14 Å away) move about 0.05 Å inwards. At a charge of −1, with one unpaired electron and 52% of the atoms' spin on four Ti and one Pt, its 4 nearest Pt (at first 2.65 Å away) move about 0.1 Å outwards, its nearest Si (at first 2.98 Å away) moves by under 0.05 Å on average, and its 5 nearest Sn (at first 3.03 to 3.14 Å away) move about 0.1 Å inwards. At a charge of +1, with one unpaired electron and 48% of the atoms' spin on one Pt and four Ti, its 4 nearest Pt (at first 2.65 Å away) move by under 0.05 Å on average, its nearest Si (at first 2.98 Å away) moves about 0.1 Å outwards, and its 5 nearest Sn (at first 3.03 to 3.14 Å away) move by under 0.05 Å on average. At a charge of −2, with two unpaired electrons, its 4 nearest Pt (at first 2.65 Å away) move about 0.15 Å outwards, its nearest Si (at first 2.98 Å away) moves by under 0.05 Å on average, and its 5 nearest Sn (at first 3.03 to 3.14 Å away) move about 0.1 Å inwards. At a charge of +2, its 4 nearest Pt (at first 2.65 Å away) move about 0.05 Å inwards, its nearest Si (at first 2.98 Å away) moves about 0.1 Å outwards, and its 5 nearest Sn (at first 3.03 to 3.14 Å away) move by under 0.05 Å on average.", "That near the valence-band top, and at so high a charge, (+2/+1) may not lie in the gap at all, given the error of the correction for the cell's size.", "In r²SCAN another spin lay about as low at a charge of 0 and −1. The hybrid wasn't run with that spin, so such a charge may be more stable than it seems here.", "The charges +1, 0, −1, −2 and −3 are stable by 0.07 eV at most, which is within this method's error, so they may not all be stable.", "The remaining notes are on the crystal's structure and ground state.", "The ground state's band edges weren't searched for again with spin–orbit coupling, so its gap with that may be too wide."], "on_the_method": {"known_error": "This sort of defect wasn't checked systematically, but donors' levels deeper than 0.1 eV were 0.3 eV from measured ones on average, and anion vacancies' 0.5 eV."}}, "run_times": {"this_property": ["Our DFT code, r²SCAN single point (24 atoms, 24 k-points): 27 s on 4 vCPUs (AMD EPYC).", "Our DFT code, HSE06 single point with band energies (24 atoms, 48 k-points, bands at 1 k-point): 5.6 min on 32 vCPUs (Intel Xeon).", "Our DFT code, r²SCAN single point with band energies (24 atoms, 48 k-points, bands at 4 k-points): 14 s on 16 vCPUs (AMD EPYC).", "Our DFT code, r²SCAN DFPT Γ-point phonons, permittivity and Born charges with their ground state (24 atoms, 60 k-points, further k-points of its own for the field's response): 6.5 min on 16 vCPUs (AMD EPYC).", "pydefect, finite-size charge corrections, 30 runs: 2 to 3 s each on 4 vCPUs (AMD EPYC), summing to 61 s.", "Its runs, timed or not, include those on the perfect crystal, and the semilocal search for the defect's structures."]}}